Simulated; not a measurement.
{"formula": "C22H22MnN8O6S2", "space_group": "P-1", "property": "band gap", "method": {"name": "HSE06, without phonons or spin–orbit coupling", "program": "dft", "known_error": "In our tests on eight chalcogenides of divalent manganese, HSE06 missed the measured gap by 0.3 eV on average, and was about 1 eV too narrow in the one oxide."}, "notes": ["Excitations within a partly filled d shell can absorb light far below this gap.", "Coordinates of k are in the reciprocal axes of the conventional cell.", "The remaining notes are on the crystal's structure and ground state.", "r²SCAN+rVV10 can choose the wrong magnetic order, or give one to a crystal that really has none."], "caution": "The crystal's structure or ground state is in some doubt; see the notes after the results.", "structure": {"cell": {"a": 7.876, "b": 9.708, "c": 9.922, "alpha": 59.76, "beta": 85.48, "gamma": 75.18}, "sites": [["Mn", "1a", 0, 0, 0], ["C", "2i", 0.1416, 0.9438, 0.7111], ["C", "2i", 0.1656, 0.1766, 0.674], ["C", "2i", 0.1808, 0.2572, 0.0122], ["C", "2i", 0.1902, 0.0276, 0.5611], ["C", "2i", 0.2466, 0.6105, 0.621], ["C", "2i", 0.2595, 0.5973, 0.4892], ["C", "2i", 0.3381, 0.0087, 0.1537], ["C", "2i", 0.3959, 0.555, 0.7208], ["C", "2i", 0.4166, 0.1093, 0.1717], ["C", "2i", 0.4233, 0.5293, 0.4493], ["C", "2i", 0.4438, 0.5154, 0.3123], ["O", "2i", 0.1426, 0.4781, 0.2667], ["O", "2i", 0.1801, 0.7563, 0.1386], ["O", "2i", 0.3293, 0.5699, 0.0463], ["N", "2i", 0.1264, 0.0381, 0.7804], ["N", "2i", 0.1905, 0.1023, 0.0536], ["N", "2i", 0.2054, 0.1748, 0.5401], ["N", "2i", 0.315, 0.2659, 0.0812], ["H", "2i", 0.0816, 0.3639, 0.9326], ["H", "2i", 0.1181, 0.8227, 0.7747], ["H", "2i", 0.1644, 0.2796, 0.6889], ["H", "2i", 0.1196, 0.6618, 0.6497], ["H", "2i", 0.1435, 0.6401, 0.4139], ["H", "2i", 0.2175, 0.2757, 0.436], ["H", "2i", 0.2141, 0.9971, 0.4696], ["H", "2i", 0.3351, 0.3718, 0.0685], ["H", "2i", 0.3778, 0.877, 0.2038], ["H", "2i", 0.3855, 0.5666, 0.8242], ["H", "2i", 0.466, 0.9145, 0.7633], ["S", "2i", 0.2606, 0.5852, 0.1802]], "relaxed_in": "r²SCAN+rVV10", "starting_structure": "a measured one from the Crystallography Open Database"}, "values": {"band_gap_eV": 2.76, "gap_type": "direct", "valence_top_at": "zone-boundary point k = (0, 0, 0.5)", "conduction_bottom_at": "zone-boundary point k = (0, 0, 0.5)", "least_direct_gap_eV": 2.76}, "ground_state": {"method": "r²SCAN+rVV10", "program": "dft", "energy_above_hull_meV_per_atom": 211, "band_gap_eV": 1.21, "magnetic_order": "ferromagnetic", "kind_of_order_is_decided_in_this_method": false}, "notes_on_the_results": {"notes": ["Both edges belong to the majority spin.", "The valence bands are as high at Γ, to within 0.01 eV.", "The remaining notes are on the crystal's structure and ground state.", "The magnetic order is undecided, since the lowest states are too close to rank with confidence. The spins lie 7.9 Å or more apart and hardly couple, so they would be paramagnetic at all but the lowest temperatures."]}, "run_times": {"this_property": ["HSE06 single point with band energies (61 atoms, 12 k-points, bands at 6 k-points, spin-polarised): 62 s on 32 vCPUs (AMD EPYC)."]}}